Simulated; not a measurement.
{"formula": "La2Cu2O2TeS", "space_group": "P4mm", "property": "point defect", "of": {"defect": "S vacancy"}, "method": {"name": "HSE06 supercell at one k-point, with the atoms held where r²SCAN left them after a search in PBEsol, and corrected for its size", "program": "VASP 6.6.1, with our DFT code for the band gap and the permittivities, and pydefect 0.10.1 for the correction", "known_error": "Seven anion vacancies' levels were 0.5 eV from measured ones on average."}, "notes": ["Charges from +2 to −4 were calculated, in a supercell of 64 atoms whose images lie 11.5 Å apart. There, at one mean-value k-point, away from Γ, VASP relaxed 20 defect structures with PBEsol, and then, with r²SCAN, the best at each charge that the defect held. A relaxation stops, often at its first step in the second functional, once it is predicted to gain under 4 meV more in the first or 8 meV in the second, and that gain is counted. One that runs out of steps may have up to 50 meV left. The size correction (after Kumagai and Oba) uses a static permittivity of 17 to 23 by axis.", "The remaining notes are on the crystal's structure and ground state.", "r²SCAN puts Cu's and Ag's filled d levels too high, so such a compound's gap is typically 0.6 to 1.1 eV too narrow, and can close.", "With spin–orbit coupling a gap in r²SCAN is usually too narrow, so it needn't be nearer the real one than the gap without."], "caution": "Some of these results are doubtful; see the notes after them.", "values": {"host_band_gap_eV": 2.3, "stable_charges": [0, -2], "further_charges_may_be_stable": true, "transition_levels": [{"charges": "0/-2", "above_valence_band_eV": 1.8, "below_conduction_band_eV": 0.5}]}, "structure": {"cell": {"a": 4.075, "c": 9.011}, "sites": [["La", "1a", 0, 0, 0], ["La", "1b", 0.5, 0.5, 0.2725], ["Cu", "2c", 0.5, 0, 0.6798], ["O", "2c", 0.5, 0, 0.1371], ["Te", "1a", 0, 0, 0.488], ["S", "1b", 0.5, 0.5, 0.8194]], "relaxed_in": "r²SCAN", "starting_structure": "a calculated one from the Open Quantum Materials Database"}, "ground_state": {"method": "r²SCAN", "program": "our DFT code", "energy_above_hull_meV_per_atom": 25, "magnetic_order": "none"}, "notes_on_the_results": {"notes": ["VASP then ran HSE06 on five of the defect's structures and on the perfect cell, with the atoms held. Those are the states that were stable in r²SCAN or might become so, and the hybrid hasn't tested any other charge. The valence-band top is the perfect cell's highest level, moved by r²SCAN's step from its k-point to the true top, and the gap of 2.3 eV is HSE06's by our DFT code. These values leave out spin–orbit coupling, which narrows the ground state's gap by 0.13 eV.", "As the Fermi level rises through the gap, the defect's charge goes from 0 to −2. (0/−2) lies 1.80 eV above the valence-band top and 0.50 eV below the conduction-band bottom. It takes more than one electron at once, but there the charge −1 lies 0.01 eV higher, so near that a negative U isn't shown. No positive state was found to be stable in the gap.", "Counting from the valence-band top, the study from r²SCAN's energies, in the same gap, has (0/−2) at 1.70 eV.", "At a charge of 0, one Cu atom nearby moves 1.2 Å towards the site, and then has 3 Cu at 2.40 to 2.47 Å and 2 Te at 2.70 Å. At a charge of −2, one Cu atom nearby moves 2.3 Å, into the empty site, and then has 3 Cu at 2.31 to 2.40 Å and 1 La at 3.25 Å.", "Much of the conduction-band bottom lies on La, whose 4f levels r²SCAN misplaces, so the defect's levels are less sure than usual.", "At a charge of −2 it has in effect become Cu on S's site beside a vacancy of Cu. No barrier to that change was calculated, so a plain vacancy may persist, with other levels. Only the nearest neighbours are listed, so longer bonds may be left out."]}, "run_times": {"this_property": ["Our DFT code, r²SCAN single point (8 atoms, 64 k-points): 10 s on 4 vCPUs (AMD EPYC).", "Our DFT code, HSE06 single point with band energies (8 atoms, 64 k-points, bands at 1 k-point): 45 s on 16 vCPUs (AMD EPYC).", "Our DFT code, r²SCAN single point with band energies (8 atoms, 128 k-points, bands at 4 k-points): 12 s on 4 vCPUs (AMD EPYC).", "Our DFT code, r²SCAN DFPT Γ-point phonons, permittivity and Born charges with their ground state (8 atoms, 100 k-points, 324-point k-mesh for the density and further k-points of its own for the field's response): 37 s on 16 vCPUs (AMD EPYC).", "pydefect, finite-size charge corrections, 26 runs: 2 to 3 s each on 4 vCPUs, summing to 60 s.", "Its runs, timed or not, include those on the perfect crystal, and the semilocal search for the defect's structures."]}}